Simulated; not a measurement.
{"formula": "Sc5Ga3", "space_group": "P6_3/mcm", "property": "relaxed structure and ground state", "method": {"name": "r²SCAN+D3", "program": "dft", "in_general": "The crystal is relaxed with density functional theory in a plane-wave PAW code, using r²SCAN+D3, with spin. That is r²SCAN, a meta-GGA functional, with the D3(BJ) correction for dispersion forces. DFT starts from a learned potential's guess (PET-MAD or PET-OMat) where that lies near the starting structure, and from the starting structure too where the guess goes far. A few collinear magnetic orders are tried wherever a moment survives, and the relaxation keeps the starting symmetry unless such an order lowers it. All this is at 0 K, for perfectly ordered crystals, without zero-point energy, spin–orbit coupling or a Hubbard U. D3 adds an attraction between pairs of atoms, whose strength goes by their elements and their numbers of neighbours. It is used with Becke–Johnson damping and without its three-body term. D4 has one, but its pair terms differ too, since they depend on charges and have other fitted numbers. In the binding between layers, chains or molecules, that difference outweighed the triples in about half of 38 crystals that we compared. For some elements the pairs' strength can change abruptly with the number of neighbours, which put steps of up to 75 meV per atom in the energies of their measured crystals as we scaled the cells. Such steps turned up with Cr, Mn, Fe, Co, Ni, Ge, Mo, Tc, Ru, Pd, In, Sn, W, Re, Tl and Pb, though seldom with some of them."}, "structure": {"cell": {"a": 8.036, "c": 5.891}, "sites": [["Sc", "4d", "1/3", "2/3", 0], ["Sc", "6g", 0.2431, 0, 0.25], ["Ga", "6g", 0.6017, 0, 0.25]], "relaxed_in": "r²SCAN+D3", "starting_structure": "a calculated one from the Materials Project", "before_relaxation": {"space_group": "P6_3/mcm", "cell": {"a": 8.092, "c": 5.948}, "sites": [["Sc", "4d", "1/3", "2/3", 0], ["Sc", "6g", 0.2447, 0, 0.25], ["Ga", "6g", 0.603, 0, 0.25]]}}, "values": {"volume_Å3_per_atom": 20.59, "density_g_per_cm3": 4.37, "formation_energy_eV_per_atom": -0.601, "band_gap_eV": 0.0, "magnetic_order": "none"}, "notes_on_the_results": {"notes": ["Relaxed Sc₅Ga₃: space group P6_3/mcm, 16 atoms in the primitive cell, 20.59 Å³ per atom, 4.37 g/cm³", "Neighbours: Sc1 has 6 Ga at 2.87 Å and 8 Sc (2 at 2.95 and 6 at 3.44 Å). Sc2 has 5 Ga (2 at 2.79, 1 at 2.88 and 2 at 3.20 Å) and 10 Sc (2 at 3.38, 4 at 3.44 and 4 at 3.53 Å). Ga has 9 Sc at 2.79 to 3.20 Å. The shortest Ga–Ga distance is 3.37 Å.", "Formation energy: −0.601 eV per atom, from hcp Sc (space group P6_3/mmc, ferromagnetic in r²SCAN+D3, unlike the real metal; the moments lower it by about 40 meV per atom) and α-Ga (space group Cmce).", "Magnetism: no moments. No lower state came from starting with parallel or opposed spins. The first, coarse run had moments, which died in the relaxation.", "Band gap (r²SCAN+D3): none, so it is a metal. The density of states at the Fermi level, averaged over about 0.1 eV, is 1.07 per eV per atom."]}, "run_times": {"this_calculation": ["The learned potential PET-MAD, first guess at the structure, which DFT may not use (16 atoms): 12 s on 4 vCPUs (Intel Xeon).", "r²SCAN+D3 single point, 9 runs (16 atoms): from 15 s (150 k-points, light settings) to 48 s (150 k-points, spin-polarised, light settings) on 4 vCPUs, summing to 4.1 min.", "r²SCAN+D3 single point, 9 runs (spin-polarised, light settings): from 17 s (16 atoms, 150 k-points) to 1.8 min (32 atoms, 108 k-points) on 16 vCPUs, summing to 6.3 min.", "r²SCAN+D3 relaxation, 2 runs (16 atoms, 150 k-points, spin-polarised, 6 steps): 39 to 66 s each on 16 vCPUs (Intel Xeon).", "r²SCAN+D3 single point with band energies (16 atoms, 175 k-points, bands at 78 k-points): 9 s on 16 vCPUs (AMD EPYC).", "s-dftd3, D3 dispersion energies at several volumes (16 atoms): 1 s on 4 vCPUs (AMD EPYC).", "Together these used 2.5 vCPU-hours."]}}